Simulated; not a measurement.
{"formula": "Sr3Pt2Au2Ge4", "space_group": "Immm", "property": "Mössbauer parameters", "of": {"nucleus": "197Au"}, "method": {"name": "r²SCAN", "program": "dft", "known_error": "Those of linear gold(I) were 11 to 38% too small, and those of square-planar gold(III) up to 1.9 mm/s off, most of all where the measured one is near zero."}, "notes": ["Spin–orbit coupling is left out, which can move the gradients at and beside Pt and Au. In our tests it moved some heavy elements' by next to nothing, and Bi's in Bi₂Se₃ by over half.", "The line was fitted to shifts from −1.47 to +2.45 mm/s, so one outside that range may be further off."], "values": {"sites": {"Au": {"isomer_shift_mm_per_s": null, "quadrupole_splitting_mm_per_s": 3.87, "Vzz_1e21_V_per_m2": 35.9, "asymmetry": 0.31, "Vzz_axis": "along a"}}}, "structure": {"cell": {"a": 4.498, "b": 4.469, "c": 24.913}, "sites": [["Sr", "2a", 0, 0, 0], ["Sr", "4j", 0.5, 0, 0.3512], ["Pt", "4i", 0, 0, 0.2481], ["Au", "4j", 0.5, 0, 0.0991], ["Ge", "4i", 0, 0, 0.4504], ["Ge", "4j", 0.5, 0, 0.2029]], "relaxed_in": "r²SCAN", "starting_structure": "a calculated one from the Open Quantum Materials Database"}, "ground_state": {"method": "r²SCAN", "program": "dft", "energy_above_hull_meV_per_atom": 15, "magnetic_order": "none"}, "notes_on_the_results": {"notes": ["The parameters are for atoms at rest. Velocities are for the γ ray of 77.3 keV. The splitting has the sign of eQVzz, for the ground level's tabulated quadrupole moment Q of +547 mb (Stone, IAEA, INDC(NDS)-0833, 2021).", "At Au the isomer shift comes out as +4.37 mm/s.", "By Löwdin's projections in the DFT code, Au's d orbitals hold 9.61 electrons, and dxy + dx²−y² − (dxz + dyz)/2 − dz² is −0.06, with z along the axis of Vzz. These counts move charge from anions to cations, so they compare only between sites with like neighbours, and to about 0.03 electron. A positive imbalance makes Vzz more positive, but uneven p orbitals, which aren't counted, often outweigh it.", "The isomer shift is against a source in Pt, from the density at the nucleus by a straight line that is fitted to the measured shifts of 12 sites. It misses those by nearly a fifth of their range, so the shift isn't given as a value."]}, "run_times": {"this_property": ["r²SCAN single point with electric field gradients (11 atoms, 800 k-points): 2.1 min on 4 vCPUs (Intel Xeon).", "r²SCAN single point with electric field gradients on a coarser k-mesh as a check (11 atoms, 432 k-points): 25 s on 4 vCPUs (Intel Xeon).", "r²SCAN single point (11 atoms, 432 k-points): 20 s on 16 vCPUs (AMD EPYC).", "Together these used 15 vCPU-minutes."]}}